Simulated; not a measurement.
{"material": "Pnnm NiSb₂(101) on Fm-3m YPo(100)", "family": "joints between two conductors", "design": {"substrate": "YPo", "film": "NiSb2", "fit": 1}, "method": "One abrupt interface between two stoichiometric slabs in vacuum, at 0 K, with the film strained to the substrate. Indices are on the axes of each space group's standard setting. Each crystal was relaxed beforehand in r²SCAN+rVV10 in VASP. The learned potential PET-MAD ranked its faces and endings, and with D3 chose the arrangement, and but for magnetic metals and some other magnets set the film's thinning and inner displacements and each slab's far face, which DFT holds as they are. r²SCAN+rVV10 in our DFT code (PAW, 480 eV, dipole correction) relaxed up to 6 Å on each side of the interface, and the same atoms of each slab alone, for up to three pairs of endings. The values are those of the pair with the highest work of separation less the cost of its two cuts, which is the potential's less what the bare slabs gain in DFT.", "check_against_measurements": {"summary": "The works were compared with published values for 30 pairs. The 6 pairs of solid elements, whose values rest on estimated surface energies, were 0.27 J/m² off (root mean square), but the 24 of a metal on a carbide, nitride or boride, mostly measured as liquid drops and then raised by 28% (the median by which the solid metals' calculated surface energies exceed their liquids' measured surface tensions), were 1.3 J/m² too high on average, and their differences hardly beat predicting none (1.15 against 1.26 J/m²). The work functions of 41 faces, nearly all of elements, were 0.31 eV off, and 0.11 eV too low on average. Works between other compounds, and the distance, are unchecked. About a fifth of the library was added after this comparison: most of its magnets, ordered alloys and semimetals, every crystal of over 24 atoms, and those with Pr, Nd or a noble gas.", "properties": {"work of separation": {"bar": "missed, with an error in a change of 1.18 J/m², against a bar of 0.45 and 1.44 for predicting no change", "least_change_taken_as_resolved": "1.45 J/m²"}, "contact potential": {"bar": "missed, with an error in a change of 0.41 eV, against a bar of 0.30 and 0.82 for predicting no change", "least_change_taken_as_resolved": "0.45 eV"}}}, "warnings": ["Nothing tests how far the two crystals would react in time, or whether this interface could be grown. Other faces, endings or oxygen contents can give very different values."], "caution": "Some of these results are doubtful; see the notes after them.", "substrate": {"formula": "YPo", "space_group": "Fm-3m", "lattice_lengths_A": [6.305, 6.305, 6.305], "face": "(100)", "cells_in_the_ending": 1, "outer_planes_before_relaxing": "YPo, YPo at 3.2 Å", "on_the_relaxed_bare_face": "each element's outermost atom lies at a depth of 0.0 Å for Po and 0.9 Å for Y", "bare_work_function_eV": 3.35}, "film": {"formula": "NiSb2", "space_group": "Pnnm", "lattice_lengths_A": [5.172, 6.294, 3.848], "face": "(101)", "cells_in_the_ending": 1, "outer_planes_before_relaxing": "Sb₂, Ni₂ at 0.7 Å, Sb₂ at 1.4 Å", "on_the_relaxed_bare_face": "each element's outermost atom lies at a depth of 0.0 Å for Sb and 0.8 Å for Ni", "note": "The lattice lengths are the unstrained crystal's, and the bare levels the strained film's.", "bare_work_function_eV": 4.72}, "fit": "1 cell of NiSb₂(101) on 2 of YPo(100), with [10-1] along [001], in 39.8 Å² and 40 atoms; the film is strained by +0.2% and −2.2% in the plane and +0.8% along its normal", "values": {"work_of_separation_J_per_m2": 1.18, "shortest_distance_across_A": 2.79, "contact_potential_eV": 1.37}, "standard_errors": {}, "definitions": {"work_of_separation_J_per_m2": "The energy to part the interface into two relaxed slabs, with the film still strained.", "shortest_distance_across_A": "The shortest distance between an atom of the substrate and one of the film.", "contact_potential_eV": "The film's work function less the substrate's, on the bare faces that join."}, "search": ["the learned potential PET-MAD, with D3's dispersion, relaxed 32 placings, and has a work of separation of 1.26 J/m² for this one", "YPo ends, before relaxing and in one cell of its face, in YPo, YPo at 3.2 Å", "NiSb₂ ends, before relaxing and in one cell of its face, in Sb₂, Ni₂ at 0.7 Å, Sb₂ at 1.4 Å"], "other_endings": [], "bonding": "shortest distance across 2.79 Å (Ni–Y, the film's atom first); contacts within 1.17 times their covalent radii and 0.7 Å of both atoms' shortest: Ni–Y 5.0 per nm² at 2.79–3.55 Å, Sb–Y 10.1 per nm² at 3.02–3.17 Å", "structure": {"cell_A": [[4.458, 4.458, 0.0], [-4.458, 4.458, 0.0], [0.0, 0.0, 38.4]], "symbols": "Y Po Y Po Y Po Y Po Y Po Y Po Y Po Y Po Sb Sb Ni Ni Sb Sb Sb Sb Ni Ni Sb Sb Sb Sb Ni Ni Sb Sb Sb Sb Ni Ni Sb Sb", "substrate_atoms": 16, "positions_from_the_learned_potential_A": [[-2.15, 6.71, 8.12], [0.07, 4.48, 7.23], [-4.38, 4.48, 10.37], [-2.16, 6.71, 11.2], [-2.22, 6.69, 14.43], [-4.44, 4.45, 13.99], [-0.02, 0.2, 18.96], [2.26, 2.26, 17.55], [-2.15, 2.25, 8.12], [-4.38, 4.48, 7.23], [0.08, 4.48, 10.37], [-2.16, 2.25, 11.2], [2.22, 6.65, 14.3], [-0.01, 4.45, 14.25], [0.12, 4.54, 18.04], [-2.18, 2.3, 17.32], [-2.03, 6.54, 31.17], [-0.68, 0.72, 31.17], [1.61, 4.29, 30.33], [-2.92, 4.36, 30.34], [0.55, 6.54, 29.91], [-0.68, 3.3, 29.92], [-3.44, 5.07, 28.05], [2.31, 3.78, 28.05], [0.05, 2.84, 27.42], [0.08, 7.27, 27.42], [-0.91, 5.04, 26.71], [2.28, 6.31, 26.71], [-0.52, 7.95, 25.02], [0.73, 2.25, 25.01], [2.96, 5.71, 24.31], [-1.52, 5.73, 24.3], [-2.48, 3.48, 23.68], [0.7, 4.75, 23.64], [-2.1, 6.39, 21.82], [3.64, 5.11, 21.91], [1.41, 4.19, 21.25], [-3.05, 4.11, 21.27], [0.43, 6.38, 20.52], [-0.79, 3.2, 20.59]], "relaxed_positions_A": [[-2.15, 6.71, 8.12], [0.07, 4.48, 7.23], [-4.38, 4.48, 10.37], [-2.16, 6.71, 11.2], [-2.22, 6.71, 14.38], [-4.43, 4.47, 14.0], [0.04, 0.11, 18.88], [2.24, 2.28, 17.5], [-2.15, 2.25, 8.12], [-4.38, 4.48, 7.23], [0.08, 4.48, 10.37], [-2.16, 2.25, 11.2], [2.24, 6.69, 14.29], [0.01, 4.47, 14.23], [0.11, 4.57, 18.03], [-2.17, 2.33, 17.32], [-2.04, 6.53, 31.19], [-0.68, 0.71, 31.19], [1.6, 4.28, 30.35], [-2.93, 4.35, 30.36], [0.54, 6.53, 29.94], [-0.69, 3.29, 29.94], [-3.45, 5.06, 28.07], [2.3, 3.77, 28.07], [0.04, 2.83, 27.44], [0.07, 7.26, 27.44], [-0.92, 5.03, 26.73], [2.28, 6.3, 26.73], [-0.53, 7.93, 25.04], [0.73, 2.24, 25.03], [2.95, 5.69, 24.33], [-1.53, 5.71, 24.33], [-2.49, 3.46, 23.67], [0.68, 4.74, 23.65], [-2.07, 6.38, 21.83], [3.67, 5.12, 21.89], [1.43, 4.19, 21.31], [-3.03, 4.11, 21.26], [0.46, 6.37, 20.54], [-0.76, 3.2, 20.58]], "largest_force_eV_per_A": 0.025}, "notes_on_the_results": {"warnings": ["The joined cell has rearranged, moving an atom of Y in YPo by 1.4 Å, and another search could end elsewhere.", "In the joined cell, through much of the slab of YPo, some distances between neighbours have changed by about 0.5 Å beyond any strain, so it may no longer have the structure that is named."]}, "run_times": ["structure search with the learned potential PET-MAD and D3 (40 atoms): 80 s on 16 vCPUs (AMD EPYC).", "r²SCAN+rVV10 relaxation of a slab in our DFT code, 2 runs (16 to 40 atoms): 72 to 522 s each on 16 vCPUs (AMD EPYC, Intel Xeon).", "r²SCAN+rVV10 single point of a slab in our DFT code, 2 runs (16 to 40 atoms): 39 to 257 s each on 16 vCPUs (AMD EPYC).", "r²SCAN+rVV10 relaxation of a slab in our DFT code (24 atoms): 82 s on 16 vCPUs (AMD EPYC).", "r²SCAN+rVV10 single point of a slab in our DFT code (24 atoms): 33 s on 16 vCPUs (AMD EPYC)."]}